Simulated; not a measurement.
{"formula": "LiSr2OsN4", "space_group": "P2_1/m", "property": "band gap", "method": {"name": "HSE06, without phonons or spin–orbit coupling", "program": "dft", "known_error": "We have no test on such magnets, and in our tests on 44 magnetic insulators of 3d metals HSE06 missed the measured gap by 0.7 eV on average."}, "notes": ["Whether the gap is direct is judged in the zone of the magnetic cell, which is twice as large as the crystal's primitive cell and folds its bands.", "In our tests on eight semiconductors of Ru or Ir, HSE06's gaps were 0.3 eV wider than measured on average, and r²SCAN's were the nearer in six.", "Spin–orbit coupling, which is left out, may change this gap.", "An atomic sphere holds only a third to three quarters of a 4d or 5d ion's spin.", "The remaining notes are on the crystal's structure and ground state.", "r²SCAN can choose the wrong magnetic order, or give one to a crystal that really has none."], "caution": "Some of these results are doubtful; see the notes after them.", "structure": {"cell": {"a": 6.162, "b": 5.824, "c": 6.895, "beta": 106.73}, "sites": [["Li", "2e", 0.1893, 0.25, 0.3117], ["Sr", "2e", 0.7229, 0.25, 0.4303], ["Sr", "2e", 0.7661, 0.25, 0.9414], ["Os", "2e", 0.2258, 0.25, 0.8019], ["N", "2e", 0.3842, 0.25, 0.067], ["N", "2e", 0.3957, 0.25, 0.6237], ["N", "4f", 0.0305, 0.0063, 0.7499]], "relaxed_in": "r²SCAN", "starting_structure": "a guess, made by putting other elements into another crystal's structure, and relaxing or resizing it with learned potentials"}, "values": {"band_gap_eV": 0.86, "gap_type": "direct", "least_direct_gap_eV": 0.86, "band_gap_with_spin_orbit_eV": null, "sizes_of_the_largest_moments_within_atomic_spheres_μB": {"Os": 0.29}}, "ground_state": {"method": "r²SCAN", "program": "dft", "energy_above_hull_meV_per_atom": 0, "band_gap_eV": 0.15, "band_gap_with_spin_orbit_eV": 0.14, "magnetic_order": "antiferromagnetic"}, "notes_on_the_results": {"notes": ["HSE06 can hold up moments and open a false gap in a compound of a 4d or 5d metal that is really a metal, as many ruthenates and molybdates are.", "HSE06 with spin–orbit coupling isn't set up here for magnets. The change that the coupling makes in r²SCAN would leave a gap of 0.86 eV, but what it does to this partly filled shell there needn't hold in HSE06."]}, "run_times": {"this_property": ["HSE06 single point with band energies, 3 runs (32 atoms, 18 k-points, spin-polarised): from 67 s (bands at 5 k-points) to 90 s (bands at 10 k-points) on 16 vCPUs (AMD EPYC), summing to 3.9 min.", "PBEsol+U single point, 2 runs (32 atoms, 9 k-points, spin-polarised): 11 to 13 s each on 4 vCPUs (AMD EPYC).", "PBEsol+U search for the lowest filling of the orbitals (32 atoms, 9 k-points, spin-polarised, light settings): 83 s on 4 vCPUs (AMD EPYC).", "Together these used 69 vCPU-minutes."]}}